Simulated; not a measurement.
{"formula": "Na2Pu2O7", "space_group": "P2_1/m", "property": "electric field gradients and quadrupole couplings", "method": {"name": "r²SCAN+U (U = 1 eV on Pu)", "program": "dft", "known_error": "In our tests on 74 crystals, none a known magnet or with a U, 83 quadrupole couplings lay typically 10% from the measured ones, but small ones can be far off, and in four salts with nearly degenerate d orbitals Fe's Mössbauer splittings were mostly 1.6 to 3 times too large."}, "notes": ["The gradients are for atoms at rest. Vzz is the tensor's principal value of largest size. A coupling is the size of eQVzz/h, for the isotope's tabulated quadrupole moment Q (Stone, IAEA, INDC(NDS)-0833, 2021). A site's number counts its element's sites in the structure's order.", "Spin–orbit coupling is left out, which can move the gradients at and beside Pu. In our tests it moved some heavy elements' by next to nothing, and Bi's in Bi₂Se₃ by over half.", "The gradients are those of the magnetic state, whose order, uneven filling of the orbitals or slight distortion can give a site a gradient or an asymmetry that the structure's symmetry forbids. Where it makes a site's atoms differ, the largest is given. An NQR line leaves out the hyperfine field of that order, which would split it.", "The remaining notes are on the crystal's structure and ground state.", "With spin–orbit coupling a gap in r²SCAN+U is usually too narrow, so it needn't be nearer the real one than the gap without.", "r²SCAN+U can choose the wrong magnetic order, or give one to a crystal that really has none."], "caution": "Some of these results are doubtful; see the notes after them.", "structure": {"cell": {"a": 6.235, "b": 8.075, "c": 6.648, "beta": 111.2}, "sites": [["Na", "2a", 0, 0, 0], ["Na", "2e", 0.0142, 0.25, 0.4768], ["Pu", "2d", 0.5, 0, 0.5], ["Pu", "2e", 0.4982, 0.25, 0.9603], ["O", "2e", 0.1856, 0.25, 0.8552], ["O", "2e", 0.4468, 0.25, 0.577], ["O", "2e", 0.816, 0.25, 0.0812], ["O", "4f", 0.189, 0.53, 0.4124], ["O", "4f", 0.4643, 0.0337, 0.1872]], "relaxed_in": "r²SCAN+U (U = 1 eV on Pu)", "starting_structure": "a guess, made by putting other elements into another crystal's structure, and relaxing or resizing it with learned potentials"}, "values": {"sites": {"Na1": {"Vzz_1e21_V_per_m2": -0.5, "asymmetry": 0.7, "Vzz_axis": "at 16° to its shortest bond (to O)", "isotope": "23Na", "quadrupole_coupling_size_MHz": 1.25, "highest_NQR_line_MHz": 0.673}, "Na2": {"Vzz_1e21_V_per_m2": -0.52, "asymmetry": 0.55, "Vzz_axis": "towards a neighbouring O", "isotope": "23Na", "quadrupole_coupling_size_MHz": 1.3, "highest_NQR_line_MHz": 0.684}, "Pu1": {"Vzz_1e21_V_per_m2": null}, "Pu2": {"Vzz_1e21_V_per_m2": null}, "O1": {"Vzz_1e21_V_per_m2": 3.94, "asymmetry": 0.05, "isotope": "17O", "quadrupole_coupling_size_MHz": 2.44, "highest_NQR_line_MHz": 0.731}, "O2": {"Vzz_1e21_V_per_m2": -4.89, "asymmetry": 0.41, "isotope": "17O", "quadrupole_coupling_size_MHz": 3.03, "highest_NQR_line_MHz": 0.882}, "O3": {"Vzz_1e21_V_per_m2": 3.75, "asymmetry": 0.05, "isotope": "17O", "quadrupole_coupling_size_MHz": 2.32, "highest_NQR_line_MHz": 0.697}, "O4": {"Vzz_1e21_V_per_m2": 5.54, "asymmetry": 0.34, "isotope": "17O", "quadrupole_coupling_size_MHz": 3.43, "highest_NQR_line_MHz": 1.01}, "O5": {"Vzz_1e21_V_per_m2": -5.67, "asymmetry": 0.72, "isotope": "17O", "quadrupole_coupling_size_MHz": 3.51, "highest_NQR_line_MHz": 0.972}}}, "ground_state": {"method": "r²SCAN+U", "program": "dft", "energy_above_hull_meV_per_atom": 0, "magnetic_order": "antiferromagnetic"}, "notes_on_the_results": {"notes": ["In 10²¹ V/m², Vzz comes out as +106 (asymmetry 0.77) at Pu1 and +68.8 (asymmetry 0.23) at Pu2. That isn't given as a value, since the f shell may be partly filled, and this calculation can't be relied on for which of its orbitals are filled.", "The remaining notes are on the crystal's structure and ground state.", "The ground state's moments on plutonium are the spins alone, without the orbital moments that spin–orbit coupling brings. The real moments on plutonium, and their order, may be quite different, or they may vanish.", "The electrons with a U may settle in several states, and this is the lowest that a search found in this cell.", "The ground state's band edges weren't searched for again with spin–orbit coupling, so its gap with that may be too wide."]}, "run_times": {"this_property": ["r²SCAN+U single point with electric field gradients (44 atoms, 72 k-points, spin-polarised): 2.2 min on 16 vCPUs (Intel Xeon)."]}}